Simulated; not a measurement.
{"formula": "Ca4GeSe5", "space_group": "I4", "property": "electronic permittivity and Born charges", "method": {"name": "HSE06 perturbation theory, with the ions held, on the structure from r²SCAN+rVV10", "program": "dft", "known_error": "In our tests of HSE06 on 19 crystals without moments, the electronic permittivity was typically 2% from the measured one, and at worst 35% too low."}, "notes": ["The indices and the reflectance, at normal incidence, hold well below the gap and above the vibrations, and the polarisability is by Clausius and Mossotti's relation. A single permittivity is a mean over directions, and the single index and the reflectance follow from the mean electronic permittivity. The principal indices are listed lowest first, and the birefringence is their spread.", "Tensors have x along a and y in the plane of a and b, and a Born tensor is that of the atom at its site's listed position, with a row for each direction of the field. An element's sites are numbered in the structure's order.", "The structure's stability wasn't tested in HSE06.", "The remaining notes are on the crystal's structure and ground state.", "The gap in r²SCAN+rVV10 is typically 20 to 30% too narrow, by our tests."], "caution": "Some of these results are doubtful; see the notes after them.", "structure": {"cell": {"a": 9.286, "c": 5.893}, "sites": [["Ca", "8c", 0.1008, 0.3004, 0], ["Ge", "2a", 0, 0, 0.4677], ["Se", "2a", 0, 0, 0.035], ["Se", "8c", 0.0987, 0.2963, 0.4988]], "relaxed_in": "r²SCAN+rVV10", "starting_structure": "a calculated one from the Alexandria database"}, "values": {"electronic_permittivity": 6.25, "refractive_index": 2.5, "principal_refractive_indices": [2.499, 2.499, 2.502], "birefringence": 0.003, "reflectance_below_the_gap": 0.184, "electronic_polarisability_Å3_per_formula_unit": 38.6, "electronic_permittivity_tensor": [[6.25, 0, 0], [0, 6.25, 0], [0, 0, 6.26]], "born_charges_e": [{"site": "Ca", "mean": 2.33, "tensor": [[2.56, 0.04, -0.01], [0.03, 2.12, -0.03], [-0.08, -0.29, 2.3]]}, {"site": "Ge", "mean": 3.49, "tensor": [[3.78, -0.03, 0], [0.03, 3.78, 0], [0, 0, 2.9]]}, {"site": "Se1", "mean": -2.45, "tensor": [[-1.98, 0.1, 0], [-0.1, -1.98, 0], [0, 0, -3.39]]}, {"site": "Se2", "mean": -2.58, "tensor": [[-2.41, -0.32, -0.04], [-0.27, -3.16, -0.08], [-0.11, -0.22, -2.18]]}]}, "ground_state": {"method": "r²SCAN+rVV10", "program": "dft", "energy_above_hull_meV_per_atom": 36, "magnetic_order": "none"}, "notes_on_the_results": {"notes": ["Those differ slightly, which adds to the error of any difference between the runs, and can by itself fail a check.", "The field's k-mesh was a little too coarse. So HSE06's response is corrected by two thirds of the change that r²SCAN shows from that mesh to a converged one, since HSE06's electronic permittivity changed by about that share in our tests. Uncorrected, the mean electronic permittivity is 6.15."]}, "run_times": {"this_property": ["HSE06 single point (10 atoms, 3×3×3 k-mesh): 23 s on 16 vCPUs (Intel Xeon).", "HSE06 DFPT permittivity and Born charges with their ground state (10 atoms, 3×3×3 k-mesh): 10 min on 16 vCPUs (Intel Xeon).", "r²SCAN DFPT permittivity and Born charges with their ground state (10 atoms, 3×3×3 k-mesh): 3.2 min on 4 vCPUs (Intel Xeon).", "r²SCAN DFPT permittivity and Born charges with their ground state (10 atoms, 81 k-points, 192-point k-mesh for the density and further k-points of its own for the field's response): 46 s on 16 vCPUs (AMD EPYC).", "Together these used 3.3 vCPU-hours."]}}